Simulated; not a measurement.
{"formula": "Ag2GaAlTe4", "space_group": "I-4", "property": "point defect", "of": {"defect": "Tm on Ag's site", "site": ["Ag", "2a", 0, 0, 0]}, "method": {"name": "r²SCAN+rVV10 supercell at one k-point, searched from several starting structures in PBEsol, corrected for its size, and set against HSE06's band edges, with the 4f electrons of Tm held in the core, as many as Tm³⁺ has", "program": "VASP 6.6.1, with our DFT code for the band edges and the permittivity, and pydefect 0.10.1 for the correction", "known_error": "This sort of defect wasn't checked systematically, but donors' levels deeper than 0.1 eV were 0.4 eV from measured ones on average, and anion vacancies' 0.6 eV; any level at which the 4f shell of Tm gains or loses an electron is missing, and so is any charge that needs one; formation energies were 0.5 eV off for Schottky and Frenkel pairs, nearly all in halides, and a like calculation of neutral oxygen vacancies was 0.8 eV off."}, "notes": ["Only the nearest neighbours are listed, so longer bonds may be left out.", "The remaining notes are on the crystal's structure and ground state.", "r²SCAN+rVV10 puts Cu's and Ag's filled d levels too high, so such a compound's gap is typically 0.6 to 1.1 eV too narrow, and can close.", "With spin–orbit coupling a gap in r²SCAN+rVV10 is usually too narrow, so it needn't be nearer the real one than the gap without."], "caution": "Some of these results are doubtful; see the notes after them.", "values": {"host_band_gap_eV": 1.64, "stable_charges": [2, 1, 0], "further_charges_may_be_stable": true, "transition_levels": [{"charges": "+2/+1", "above_valence_band_eV": 1.16, "below_conduction_band_eV": 0.48}, {"charges": "+1/0", "above_valence_band_eV": 1.44, "below_conduction_band_eV": 0.21}], "formation_energy_with_fermi_level_at_valence_band_top_eV": {"+2": 0.86, "+1": 2.02, "0": 3.45}, "formation_energy_with_fermi_level_in_mid_gap_eV": 2.5, "growth_for_these_energies": {"favours_the_defect": "most", "chemical_potentials_from_elements_at_0_K_eV": {"Tm": -3.53, "Ag": 0.0}, "in_equilibrium_with": ["elemental Ag", "solid AgAlTe₂ from the Materials Project", "solid GaTe from the Materials Project", "solid Tm₂Te₃ from the Materials Project"]}, "unpaired_electrons_outside_4f_shells": {"+2": 0, "+1": 1, "0": 0}, "capture_of_a_carrier": {"charge_before": 1, "captures": "hole", "zero_phonon_line_eV": 1.16, "relaxation_energy_eV": 0.16, "mean_phonon_energy_meV": 19, "huang_rhys_factor": 8.8, "classical_barrier_to_nonradiative_capture_eV": 1.51, "emission_peak_if_radiative_eV": 0.99, "emission_width_at_300_K_eV": 0.22}}, "structure": {"cell": {"a": 6.339, "c": 12.021}, "sites": [["Ag", "2a", 0, 0, 0], ["Ag", "2c", 0, 0.5, 0.25], ["Ga", "2b", 0, 0, 0.5], ["Al", "2d", 0, 0.5, 0.75], ["Te", "8g", 0.2305, 0.25, 0.6254]], "relaxed_in": "r²SCAN+rVV10", "starting_structure": "a calculated one from the Open Quantum Materials Database"}, "ground_state": {"method": "r²SCAN+rVV10", "program": "our DFT code", "energy_above_hull_meV_per_atom": 1, "magnetic_order": "none"}, "notes_on_the_results": {"notes": ["Charges from +2 to 0 were calculated, in a supercell of 48 atoms whose images lie 11.7 Å apart. There, at one mean-value k-point, away from Γ, VASP relaxed ten defect structures with PBEsol, and then, with r²SCAN+rVV10, the best at each charge that the defect held. A relaxation stops, often at its first step in the second functional, once it is predicted to gain under 4 meV more in the first or 8 meV in the second, and that gain is counted. One that runs out of steps may have up to 50 meV left. The size correction (after Kumagai and Oba) uses a static permittivity of 10.6 to 10.8 by axis. Of two sites it is on the one that is lowest at a charge of +2, by 0.03 eV in PBEsol. Its other charges were started only there, and on another site its levels may differ.", "Aligned by the mean electrostatic potential, HSE06's valence-band top lies 0.29 eV below r²SCAN+rVV10's, and its conduction-band bottom 0.18 eV above r²SCAN+rVV10's, whose gap is 1.18 eV with the supercell's settings. These values leave out spin–orbit coupling, which narrows the ground state's gap by 0.17 eV. Unless it is said below, a deep level stays put while those edges move, so its depth changes by that edge's shift.", "At a charge of +2, it has 4 Te at 2.89 Å, where Ag had 4 Te at 2.78 Å. At a charge of +1, with one unpaired electron and 45% of the atoms' spin on one Tm, it has 4 Te at 2.88 Å, where Ag had 4 Te at 2.78 Å. At a charge of 0, it has 4 Te at 2.80 to 2.90 Å, where Ag had 4 Te at 2.78 Å, and lies 0.5 Å off the site.", "At a charge of +1 the defect can capture a hole from the valence-band top, which frees 1.16 eV. The atoms then move, by 3.8 amu^½ Å in mass-weighted distance, and give 0.16 eV to phonons, so the emission peaks at 0.99 eV. Of that relaxation, 0.06 eV is the correction for the cell's size, mostly for the ions' polarisation beyond it. The motion and its forces are only those within the cell. By the forces that set off that motion, the phonons' mean energy is 19 meV, and so the Huang–Rhys factor is 8.8. That makes the band 0.13 eV wide at half its height in the cold, and 0.22 eV at 300 K. The two states' parabolas cross 1.5 eV up, which is the classical barrier to capture without light. Any error in HSE06's gap passes into these energies. Stiff modes rule the phonons' mean energy, so the Huang–Rhys factor is a lower bound. This isn't the light of a transition within Tm's own d or f shells, which wasn't calculated. In our tests in GaN, this method's emission peaks were 0.15 to 0.9 eV too low.", "The 4f electrons of Tm are held in the core, so any band edge, level or trapping that they would bring is left out. No run was made at a negative charge, since the search stops where PBEsol shows no level of the defect's own for more electrons, so such a state isn't ruled out."]}, "run_times": {"this_property": ["Our DFT code, r²SCAN single point, 2 runs (8 atoms): 11 s (36 k-points) and 14 s (144 k-points) on 4 vCPUs.", "Our DFT code, r²SCAN single point with band energies, 3 runs (8 atoms): from 9 s (75 k-points, bands at 4 k-points) to 19 s (36 k-points, bands at 62 k-points) on 4 vCPUs (AMD EPYC), summing to 39 s.", "Our DFT code, HSE06 single point with band energies (8 atoms, 75 k-points, bands at 4 k-points): 2.1 min on 16 vCPUs (AMD EPYC).", "Our DFT code, r²SCAN DFPT Γ-point phonons, permittivity and Born charges with their ground state (8 atoms, 5×5×5 k-mesh, 7×7×7 k-mesh for the density and further k-points of its own for the field's response): 86 s on 16 vCPUs (AMD EPYC).", "pydefect, finite-size charge corrections, 16 runs: 2 to 3 s each on 4 vCPUs (Intel Xeon), summing to 33 s.", "Its runs, timed or not, include those on the perfect crystal, and any on an element, but not those behind its hull of competing phases."]}}